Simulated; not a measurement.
{"formula": "Hf2ZrIn3", "space_group": "Cmmm", "property": "optical response and colour of a metal", "method": {"name": "r²SCAN", "program": "dft", "known_error": "In our tests on 21 metals, its reflectance near 633 nm missed the measured one by 4 percentage points in the median, but by 19 to 28 in copper, TiN and AuAl₂, and in an earlier test by 38 in VN."}, "notes": ["The spectrum is that of independent particles, without local fields or spin–orbit coupling. The free electrons' damping isn't calculated, but taken as 0.1 eV. The transitions between bands are smeared by 0.1 eV, and their lifetimes, which would smooth peaks and dips, are left out.", "A reflectance is a flat surface's at normal incidence, and the colour is that of its mirror reflection in daylight. They and ε are means over polarisations. The film is free-standing and has that mean ε, and the sunlight is AM1.5G. The sphere is far smaller than the wavelength, and a value for a range is a mean over photon energy.", "The lowest plasmon is taken as the first energy at which ε₁ rises through zero with an ε₂ under 2, or under 5 if that zero is sharp. The strongest peak of energy loss can lie far higher. Over 8 eV ε₁ often grazes zero, so the plasmon can be many eV wide, and another zero could have counted. Its energy hasn't been tested against measurement."], "values": {"unscreened_plasma_energy_of_free_electrons_eV": 5.01, "least_unscreened_plasma_energy_over_polarisations_eV": 4.19, "polarisation_of_plasmon_and_onset": "along a", "lowest_plasmon_eV": 14.16, "interband_onset_eV": null, "reflectance_percent": {"450 nm": 45, "550 nm": 47, "633 nm": 49, "650 nm": 49}, "permittivity_at_633_nm": {"ε1": 3.8, "ε2": 18}, "interband_ε2": {"0.5 eV": 27, "0.75 eV": 19, "1 eV": 13, "1.25 eV": 15, "1.5 eV": 20, "2 eV": 18, "3 eV": 16, "5 eV": 12}, "colour_CIELAB": {"L*": 74, "a*": 1, "b*": 3, "C*": 3}, "sunlight_absorbed_by_an_opaque_piece_percent": 47, "daylight_through_a_10_nm_film_percent": 27, "width_of_hyperbolic_range_eV": 0.0, "absorption_of_a_small_sphere_in_water_um2_per_um3": {"400 to 700 nm": 14, "700 to 1350 nm": 6.8}, "mean_interband_ε2_from_800_to_2500_nm": 18}, "structure": {"cell": {"a": 4.406, "b": 13.227, "c": 4.435}, "sites": [["Hf", "4i", 0, 0.332, 0], ["Zr", "2a", 0, 0, 0], ["In", "2c", 0.5, 0, 0.5], ["In", "4j", 0, 0.1672, 0.5]], "relaxed_in": "r²SCAN", "starting_structure": "a calculated one from the Alexandria database"}, "ground_state": {"method": "r²SCAN", "program": "dft", "energy_above_hull_meV_per_atom": 0, "magnetic_order": "none"}, "notes_on_the_results": {"notes": ["The free electrons' plasma energy is 5.01 eV (5.5 along a, 5.3 along b and 4.2 along c). The plasmon is given for light polarised along a, where the crystal conducts best. That polarisation's ε₁ first rises through zero at 1.30 eV, but with an ε₂ of 15 that is too damped to count as a plasmon. The lowest zero that is sharp, or has little loss, is the plasmon at 14.16 eV.", "Up to 8 eV, the mean ε₂ of the transitions between bands has a local peak of 20 at 1.6 eV. For light polarised along a, the ε₂ of the transitions between bands is already over 1 at 0.3 eV, the lowest energy that is looked at, so no onset is given. A clear window, in which it stays under 1 just above the plasmon, is looked for only where the plasmon lies under 5 eV.", "The absorption of a small sphere of it in water has no strong, clear peak between 0.5 and 5 eV, but rises to 43 μm² per μm³ by 5 eV. The sphere's plasmon needs ε₁ near −3.5 and a small ε₂.", "From 4.05 eV to 5.33 eV, ε₁ is negative for one polarisation and positive for another, and that is the widest of several such stretches. But to count as hyperbolic it has to be larger in size than ε₂ in both, and no such range is 0.05 eV wide. Within that stretch it comes nearest at 4.83 eV, where ε is −3.5 + 13i along a, −3.4 + 13i along b and 2.7 + 10i along c."]}, "run_times": {"this_property": ["r²SCAN single point with independent-particle optics (6 atoms, 480 k-points, 240-point k-mesh for the optics, 106 bands, k·p interpolation between the k-points): 95 s on 4 vCPUs (AMD EPYC)."]}}